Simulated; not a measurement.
{"formula": "TaNi3", "space_group": "P2_1/m", "property": "magnetic order and moments", "units": {"net spin moment": "μB per formula unit", "spin moment of Ni": "μB"}, "notes": ["An atom's calculated moment is the spin within a sphere whose radius is about 0.4 of its shortest bond. That isn't what is measured: in an ionic crystal it leaves out part of the ion's spin, a tenth in one test. So no difference from a measured moment is worked out.", "A ground state's magnetic order is among collinear orders.", "A ground state's net spin moment is of the spins alone.", "A ground state's spin moment of Ni is of the spin within an atomic sphere.", "A hybrid's magnetic order is among a few collinear orders from r²SCAN's search.", "The starting structure is a calculated one from the Materials Project, with 16 atoms in the primitive cell.", "Each ground state has the lowest of a few collinear magnetic orders, which needn't be the real crystal's.", "A method without structure_from relaxed the crystal itself. Its time sums all of its runs on this crystal, with any search of magnetic orders. A method with structure_from starts from that ground state, whose runs its time leaves out, and so does one with relaxed_again_from, which then relaxes the crystal by its own method. Runs on elements and free atoms, which many crystals share, are mostly left out too. Machines differ, so like runs' times can differ severalfold. K-points are counted before symmetry."], "calculated": {"the local density approximation": [{"method": "LDA", "program": "our DFT code", "values": {"magnetic order": "none", "net spin moment": 0.0, "spin moment of Ni": 0.0}, "vCPU_hours": 0.43, "longest_run": "Our DFT code, LDA single point (16 atoms, 440 k-points): 34 s on 16 vCPUs (AMD EPYC)"}], "GGAs": [{"method": "AM05", "program": "VASP 6.6.1", "values": {"magnetic order": "none", "net spin moment": 0.0, "spin moment of Ni": 0.0}}, {"method": "BLYP", "program": "our DFT code", "values": {"magnetic order": "none", "net spin moment": 0.0, "spin moment of Ni": 0.0}, "vCPU_hours": 0.31, "longest_run": "Our DFT code, BLYP single point with band energies (16 atoms, 216 k-points, bands at 312 k-points): 17 s on 16 vCPUs (AMD EPYC)"}, {"method": "PBE", "program": "VASP 6.6.1", "values": {"magnetic order": "none", "net spin moment": 0.0, "spin moment of Ni": 0.0}}, {"method": "PBE", "program": "our DFT code", "values": {"magnetic order": "none", "net spin moment": 0.0, "spin moment of Ni": 0.0}, "vCPU_hours": 0.53, "longest_run": "Our DFT code, PBE single point with band energies (16 atoms, 240 k-points, bands at 326 k-points): 63 s on 16 vCPUs (AMD EPYC)"}, {"method": "PBEsol", "program": "our DFT code", "values": {"magnetic order": "none", "net spin moment": 0.0, "spin moment of Ni": 0.0}, "vCPU_hours": 0.63, "longest_run": "Our DFT code, PBEsol single point with band energies (16 atoms, 270 k-points, bands at 354 k-points): 58 s on 16 vCPUs (AMD EPYC)"}, {"method": "PBEsol", "program": "VASP 6.6.1", "values": {"magnetic order": "none", "net spin moment": 0.0, "spin moment of Ni": 0.0}}, {"method": "revPBE", "program": "our DFT code", "values": {"magnetic order": "none", "net spin moment": 0.0, "spin moment of Ni": 0.0}, "vCPU_hours": 0.42, "longest_run": "Our DFT code, revPBE single point with band energies (16 atoms, 224 k-points, bands at 326 k-points): 35 s on 16 vCPUs (AMD EPYC)"}, {"method": "RPBE", "program": "our DFT code", "values": {"magnetic order": "none", "net spin moment": 0.0, "spin moment of Ni": 0.0}, "vCPU_hours": 0.43, "longest_run": "Our DFT code, RPBE single point (16 atoms, 440 k-points): 28 s on 16 vCPUs (AMD EPYC)"}], "GGAs with dispersion forces": [{"method": "BEEF-vdW", "program": "VASP 6.6.1", "values": {"magnetic order": "none", "net spin moment": 0.0, "spin moment of Ni": 0.0}}, {"method": "optB86b-vdW", "program": "VASP 6.6.1", "values": {"magnetic order": "none", "net spin moment": 0.0, "spin moment of Ni": 0.0}}, {"method": "optB88-vdW", "program": "VASP 6.6.1", "values": {"magnetic order": "none", "net spin moment": 0.0, "spin moment of Ni": 0.0}}, {"method": "PBE+D3", "program": "our DFT code", "values": {"magnetic order": "none", "net spin moment": 0.0, "spin moment of Ni": 0.0}, "vCPU_hours": 0.59, "longest_run": "Our DFT code, PBE+D3 single point with band energies (16 atoms, 270 k-points, bands at 326 k-points): 71 s on 16 vCPUs (AMD EPYC)"}, {"method": "rev-vdW-DF2", "program": "VASP 6.6.1", "values": {"magnetic order": "none", "net spin moment": 0.0, "spin moment of Ni": 0.0}}, {"method": "revPBE+D3", "program": "our DFT code", "values": {"magnetic order": "none", "net spin moment": 0.0, "spin moment of Ni": 0.0}, "vCPU_hours": 0.46, "longest_run": "Our DFT code, revPBE+D3 single point with band energies (16 atoms, 270 k-points, bands at 354 k-points): 27 s on 16 vCPUs (Intel Xeon)"}, {"method": "rVV10", "program": "VASP 6.6.1", "values": {"magnetic order": "none", "net spin moment": 0.0, "spin moment of Ni": 0.0}}, {"method": "vdW-DF-cx", "program": "VASP 6.6.1", "values": {"magnetic order": "none", "net spin moment": 0.0, "spin moment of Ni": 0.0}}, {"method": "vdW-DF2", "program": "VASP 6.6.1", "values": {"magnetic order": "none", "net spin moment": 0.0, "spin moment of Ni": 0.0}}, {"method": "vdW-DF3-opt2", "program": "VASP 6.6.1", "values": {"magnetic order": "none", "net spin moment": 0.0, "spin moment of Ni": 0.0}}], "meta-GGAs": [{"method": "LAK", "program": "VASP 6.6.1", "values": {"magnetic order": "none", "net spin moment": 0.0, "spin moment of Ni": 0.0}}, {"method": "MS2", "program": "VASP 6.6.1", "values": {"magnetic order": "none", "net spin moment": 0.0, "spin moment of Ni": 0.0}}, {"method": "OFR2", "program": "VASP 6.6.1", "values": {"magnetic order": "none", "net spin moment": 0.0, "spin moment of Ni": 0.0}}, {"method": "revTPSS", "program": "VASP 6.6.1", "values": {"magnetic order": "none", "net spin moment": 0.0, "spin moment of Ni": 0.0}}, {"method": "r²SCAN", "program": "our DFT code", "values": {"magnetic order": "none", "net spin moment": 0.0, "spin moment of Ni": 0.0}, "vCPU_hours": 0.47, "longest_run": "Our DFT code, r²SCAN single point (16 atoms, 168 k-points, light settings): 42 s on 4 vCPUs (Intel Xeon)"}, {"method": "r²SCAN", "program": "VASP 6.6.1", "values": {"magnetic order": "none", "net spin moment": 0.0, "spin moment of Ni": 0.0}}, {"method": "r²SCAN", "program": "ABINIT 10.8.3", "values": {"magnetic order": "none", "net spin moment": 0.0, "spin moment of Ni": 0.0}}, {"method": "r²SCAN+D3", "program": "our DFT code", "values": {"magnetic order": "none", "net spin moment": 0.0, "spin moment of Ni": 0.0}, "vCPU_hours": 0.38, "longest_run": "Our DFT code, r²SCAN+D3 single point with band energies (16 atoms, 270 k-points, bands at 354 k-points): 27 s on 16 vCPUs (Intel Xeon)"}, {"method": "r²SCAN+D4", "program": "our DFT code", "values": {"magnetic order": "none", "net spin moment": 0.0, "spin moment of Ni": 0.0}, "vCPU_hours": 0.52, "longest_run": "Our DFT code, r²SCAN+D4 single point with band energies (16 atoms, 270 k-points, bands at 354 k-points): 33 s on 16 vCPUs (Intel Xeon)"}, {"method": "r²SCAN+rVV10", "program": "our DFT code", "values": {"magnetic order": "none", "net spin moment": 0.0, "spin moment of Ni": 0.0}, "vCPU_hours": 0.71, "longest_run": "Our DFT code, r²SCAN+rVV10 single point (16 atoms, 440 k-points): 41 s on 16 vCPUs (AMD EPYC)"}, {"method": "r²SCAN-L", "program": "VASP 6.6.1", "values": {"magnetic order": "none", "net spin moment": 0.0, "spin moment of Ni": 0.0}}], "hybrid functionals": [{"method": "B3LYP", "program": "our DFT code", "values": {"magnetic order": "none", "net spin moment": 0.0, "spin moment of Ni": 0.0}, "vCPU_hours": 26, "longest_run": "Our DFT code, B3LYP relaxation (16 atoms, 75 k-points, 6 steps): 22 min on 16 vCPUs (Intel Xeon)"}, {"method": "HSE06", "program": "our DFT code", "values": {"magnetic order": "none", "net spin moment": 0.0, "spin moment of Ni": 0.0}, "vCPU_hours": 26, "longest_run": "Our DFT code, HSE06 relaxation (16 atoms, 75 k-points, spin-polarised, 4 steps): 24 min on 32 vCPUs (AMD EPYC)"}, {"method": "HSE06+D3", "program": "our DFT code", "values": {"magnetic order": "none", "net spin moment": 0.0, "spin moment of Ni": 0.0}, "vCPU_hours": 77, "longest_run": "Our DFT code, HSE06+D3 relaxation (16 atoms, 75 k-points, spin-polarised, 5 steps): 68 min on 32 vCPUs (AMD EPYC)"}, {"method": "HSEsol", "program": "our DFT code", "values": {"magnetic order": "none", "net spin moment": 0.0, "spin moment of Ni": 0.0}, "vCPU_hours": 19, "longest_run": "Our DFT code, HSEsol single point (16 atoms, 75 k-points, spin-polarised): 16 min on 32 vCPUs (Intel Xeon)"}, {"method": "PBE0", "program": "our DFT code", "values": {"magnetic order": "none", "net spin moment": 0.0, "spin moment of Ni": 0.0}, "vCPU_hours": 24, "longest_run": "Our DFT code, PBE0 single point (16 atoms, 75 k-points, spin-polarised): 19 min on 32 vCPUs (Intel Xeon)"}, {"method": "r²SCAN0", "program": "our DFT code", "qualified_as": {"magnetic order": "its energy against the other sort of order wasn't established"}, "values": {"magnetic order": "ferrimagnetic", "net spin moment": 0.01, "spin moment of Ni": 0.96}, "vCPU_hours": 83, "longest_run": "Our DFT code, r²SCAN0 relaxation (16 atoms, 75 k-points, spin-polarised, 6 steps): 72 min on 32 vCPUs (AMD EPYC)"}, {"method": "r²SCANh", "program": "our DFT code", "values": {"magnetic order": "none", "net spin moment": 0.0, "spin moment of Ni": 0.0}, "vCPU_hours": 12, "longest_run": "Our DFT code, r²SCANh single point (16 atoms, 75 k-points, spin-polarised): 12 min on 32 vCPUs (AMD EPYC)"}]}, "without_a_value": [{"methods": ["SCAN in VASP"], "why": "Our set-up doesn't run it."}, {"methods": ["PBE+U in our DFT code"], "why": "Our set-up doesn't run it: PBE+U's Hubbard U and elements' energies were fitted to oxides, and don't hold in an alloy."}]}